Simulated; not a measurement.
{"series": "Binding of NH₃, to give Ga(III) with n × ammonia, at a net charge of +3", "what_changes": "the number of ligands, n", "about": "These values are gathered from the members' own records, and the series may have further members that aren't given here. A pair of members is compared in the methods that have both. The methods disagree on it if two put it in opposite orders, each by more than any stated margin, and it's otherwise too close to tell if one is within that margin. Signs are counted likewise. A percentage is null where the mean size is within the margin. Agreement between methods doesn't show that they're right.", "quantities": [{"quantity": "log₁₀ K of binding, with 12 outer waters", "methods_and_checks": ["Single points in def2-TZVPD and SMD water, with any CCSD(T) in a local approximation (DLPNO) and near its basis limit, on B3LYP-D4's structures and vibrations of the lowest forms that a learned potential proposed, at 25 °C. Any CCSD(T) has ωB97M-V's outer waters. All methods share their arrangements, which scatter by about 6 kJ/mol a solute, so small differences between members may be chance. Against 553 binding constants that were measured, or follow from measured constants, ωB97M-V's values with 12 outer waters were 2.5 powers of ten off on average (50% of their mean size), with a mean error of +1.8. The other methods' average misses were: PBE0-D3(BJ) 3.3, r²SCAN-D4 2.9, CCSD(T) 2.5 (on 131). Between like-charged cases that differ only in the ion or the ligand, the 2741 changes were off by 67% of their measured mean size, and 92% of the 1754 of a power of ten or more had the right sign. Within one oxidation state, the 2708 changes were off by 67% of their measured mean size, and 92% of the 1736 of a power of ten or more had the right sign. The check of ωB97M-V, whose marks were 2 powers of ten, 50% and 85%, was missed."], "members": [{"member": "n = 1", "note": "[Ga(H₂O)₆]³⁺ + NH₃ ⇌ [Ga(NH₃)(H₂O)₅]³⁺ + H₂O.", "ωB97M-V": 4.5, "PBE0-D3(BJ)": 5.3, "r²SCAN-D4": 4.4, "CCSD(T)": 5.0}, {"member": "n = 2", "note": "[Ga(NH₃)(H₂O)₅]³⁺ + NH₃ ⇌ [Ga(NH₃)₂(H₂O)₄]³⁺ + H₂O.", "ωB97M-V": 4.4, "PBE0-D3(BJ)": 4.6, "r²SCAN-D4": 3.8, "CCSD(T)": 4.8}, {"member": "n = 3", "note": "[Ga(NH₃)₂(H₂O)₄]³⁺ + NH₃ ⇌ [Ga(NH₃)₃(H₂O)₃]³⁺ + H₂O.", "ωB97M-V": 3.6, "PBE0-D3(BJ)": 3.7, "r²SCAN-D4": 2.4, "CCSD(T)": 4.0}, {"member": "n = 4", "note": "[Ga(NH₃)₃(H₂O)₃]³⁺ + NH₃ ⇌ [Ga(NH₃)₄(H₂O)₂]³⁺ + H₂O.", "ωB97M-V": 2.4, "PBE0-D3(BJ)": 2.6, "r²SCAN-D4": 2.1, "CCSD(T)": 2.7}, {"member": "n = 5", "note": "[Ga(NH₃)₄(H₂O)₂]³⁺ + NH₃ ⇌ [Ga(NH₃)₅(H₂O)]³⁺ + H₂O.", "ωB97M-V": 3.9, "PBE0-D3(BJ)": 3.9, "r²SCAN-D4": 3.0, "CCSD(T)": 4.2}, {"member": "n = 6", "note": "[Ga(NH₃)₅(H₂O)]³⁺ + NH₃ ⇌ [Ga(NH₃)₆]³⁺ + H₂O.", "ωB97M-V": 3.0, "PBE0-D3(BJ)": 2.2, "r²SCAN-D4": 1.9, "CCSD(T)": 3.1}], "agreement": {"margin": 0.5, "all methods": {"on_each_member's_sign": {"agree": 6, "disagree": 0}, "on_each_pair's_order": {"agree": 9, "disagree": 0, "too_close_to_tell": 6}}, "PBE0-D3(BJ) against ωB97M-V": {"on_each_member's_sign": {"agree": 6, "disagree": 0}, "on_each_pair's_order": {"agree": 11, "disagree": 0, "too_close_to_tell": 4}, "mean_difference": 0.0833, "mean_absolute_difference_as_percent_of_the_mean_size": 9.6, "mean_absolute_difference_in_changes_between_members_as_percent_of_their_mean_size": 58.0}, "r²SCAN-D4 against ωB97M-V": {"on_each_member's_sign": {"agree": 6, "disagree": 0}, "on_each_pair's_order": {"agree": 9, "disagree": 0, "too_close_to_tell": 6}, "mean_difference": -0.7, "mean_absolute_difference_as_percent_of_the_mean_size": 19.3, "mean_absolute_difference_in_changes_between_members_as_percent_of_their_mean_size": 54.7}, "CCSD(T) against ωB97M-V": {"on_each_member's_sign": {"agree": 6, "disagree": 0}, "on_each_pair's_order": {"agree": 11, "disagree": 0, "too_close_to_tell": 4}, "mean_difference": 0.333, "mean_absolute_difference_as_percent_of_the_mean_size": 9.2, "mean_absolute_difference_in_changes_between_members_as_percent_of_their_mean_size": 16.0}}}, {"quantity": "log₁₀ K of binding, with no outer waters", "methods_and_checks": ["Single points in def2-TZVPD and SMD water, with any CCSD(T) in a local approximation (DLPNO) and near its basis limit, on B3LYP-D4's structures and vibrations of the lowest forms that a learned potential proposed, at 25 °C. Each species' form was chosen by ωB97M-V, allowing for outer waters, and so needn't be its lowest without them, or in another method. Against 553 binding constants that were measured, or follow from measured constants, ωB97M-V's values with no outer waters were 9.3 powers of ten off on average (185% of their mean size), with a mean error of +9.3. The other methods' average misses were: PBE0-D3(BJ) 10.0, r²SCAN-D4 10.1, LC-ωPBE-D3(BJ) 10.4, CCSD(T) 9.1 (on 188). Between like-charged cases that differ only in the ion or the ligand, the 2741 changes were off by 121% of their measured mean size, and 93% of the 1754 of a power of ten or more had the right sign. Within one oxidation state, the 2708 changes were off by 120% of their measured mean size, and 93% of the 1736 of a power of ten or more had the right sign. The check of ωB97M-V, whose marks were 2 powers of ten, 50% and 85%, was missed."], "members": [{"member": "n = 1", "note": "[Ga(H₂O)₆]³⁺ + NH₃ ⇌ [Ga(NH₃)(H₂O)₅]³⁺ + H₂O.", "ωB97M-V": 7.6, "PBE0-D3(BJ)": 8.5, "r²SCAN-D4": 7.8, "LC-ωPBE-D3(BJ)": 8.6, "CCSD(T)": 8.1}, {"member": "n = 2", "note": "[Ga(NH₃)(H₂O)₅]³⁺ + NH₃ ⇌ [Ga(NH₃)₂(H₂O)₄]³⁺ + H₂O.", "ωB97M-V": 7.5, "PBE0-D3(BJ)": 8.4, "r²SCAN-D4": 7.6, "LC-ωPBE-D3(BJ)": 8.5, "CCSD(T)": 7.8}, {"member": "n = 3", "note": "[Ga(NH₃)₂(H₂O)₄]³⁺ + NH₃ ⇌ [Ga(NH₃)₃(H₂O)₃]³⁺ + H₂O.", "ωB97M-V": 6.1, "PBE0-D3(BJ)": 6.9, "r²SCAN-D4": 6.2, "LC-ωPBE-D3(BJ)": 7.1, "CCSD(T)": 6.5}, {"member": "n = 4", "note": "[Ga(NH₃)₃(H₂O)₃]³⁺ + NH₃ ⇌ [Ga(NH₃)₄(H₂O)₂]³⁺ + H₂O.", "ωB97M-V": 6.3, "PBE0-D3(BJ)": 7.2, "r²SCAN-D4": 6.5, "LC-ωPBE-D3(BJ)": 7.4, "CCSD(T)": 6.7}, {"member": "n = 5", "note": "[Ga(NH₃)₄(H₂O)₂]³⁺ + NH₃ ⇌ [Ga(NH₃)₅(H₂O)]³⁺ + H₂O.", "ωB97M-V": 5.1, "PBE0-D3(BJ)": 5.9, "r²SCAN-D4": 5.4, "LC-ωPBE-D3(BJ)": 6.1, "CCSD(T)": 5.4}, {"member": "n = 6", "note": "[Ga(NH₃)₅(H₂O)]³⁺ + NH₃ ⇌ [Ga(NH₃)₆]³⁺ + H₂O.", "ωB97M-V": 4.1, "PBE0-D3(BJ)": 4.9, "r²SCAN-D4": 4.4, "LC-ωPBE-D3(BJ)": 5.0, "CCSD(T)": 4.2}], "agreement": {"margin": 0.5, "all methods": {"on_each_member's_sign": {"agree": 6, "disagree": 0}, "on_each_pair's_order": {"agree": 13, "disagree": 0, "too_close_to_tell": 2}}, "PBE0-D3(BJ) against ωB97M-V": {"on_each_member's_sign": {"agree": 6, "disagree": 0}, "on_each_pair's_order": {"agree": 13, "disagree": 0, "too_close_to_tell": 2}, "mean_difference": 0.85, "mean_absolute_difference_as_percent_of_the_mean_size": 13.9, "mean_absolute_difference_in_changes_between_members_as_percent_of_their_mean_size": 3.6}, "r²SCAN-D4 against ωB97M-V": {"on_each_member's_sign": {"agree": 6, "disagree": 0}, "on_each_pair's_order": {"agree": 13, "disagree": 0, "too_close_to_tell": 2}, "mean_difference": 0.2, "mean_absolute_difference_as_percent_of_the_mean_size": 3.3, "mean_absolute_difference_in_changes_between_members_as_percent_of_their_mean_size": 6.4}, "LC-ωPBE-D3(BJ) against ωB97M-V": {"on_each_member's_sign": {"agree": 6, "disagree": 0}, "on_each_pair's_order": {"agree": 13, "disagree": 0, "too_close_to_tell": 2}, "mean_difference": 1.0, "mean_absolute_difference_as_percent_of_the_mean_size": 16.3, "mean_absolute_difference_in_changes_between_members_as_percent_of_their_mean_size": 4.0}, "CCSD(T) against ωB97M-V": {"on_each_member's_sign": {"agree": 6, "disagree": 0}, "on_each_pair's_order": {"agree": 13, "disagree": 0, "too_close_to_tell": 2}, "mean_difference": 0.333, "mean_absolute_difference_as_percent_of_the_mean_size": 5.4, "mean_absolute_difference_in_changes_between_members_as_percent_of_their_mean_size": 9.6}}}, {"quantity": "the product's shortest bond from the centre to that ligand, in Å", "methods_and_checks": ["B3LYP-D4 in C-PCM water, with no outer waters. Each species' form was chosen by ωB97M-V, allowing for outer waters, and so needn't be its lowest without them, or in another method."], "members": [{"member": "n = 1", "note": "In [Ga(NH₃)(H₂O)₅]³⁺.", "B3LYP-D4": 2.003}, {"member": "n = 2", "note": "In [Ga(NH₃)₂(H₂O)₄]³⁺.", "B3LYP-D4": 2.024}, {"member": "n = 3", "note": "In [Ga(NH₃)₃(H₂O)₃]³⁺.", "B3LYP-D4": 2.035}, {"member": "n = 4", "note": "In [Ga(NH₃)₄(H₂O)₂]³⁺.", "B3LYP-D4": 2.053}, {"member": "n = 5", "note": "In [Ga(NH₃)₅(H₂O)]³⁺.", "B3LYP-D4": 2.071}, {"member": "n = 6", "note": "In [Ga(NH₃)₆]³⁺.", "B3LYP-D4": 2.103}]}]}